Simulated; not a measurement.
{"formula": "BiB3O6", "space_group": "C2", "property": "relaxed structure and ground state", "method": {"name": "r²SCAN", "program": "VASP 6.6.1", "in_general": "The crystal is relaxed with density functional theory in VASP, a plane-wave PAW code, using r²SCAN, a meta-GGA functional, with spin. DFT starts from a learned potential's guess (PET-MAD or PET-OMat) where that lies near the starting structure, and from the starting structure too where the guess goes far. A few collinear magnetic orders are tried wherever a moment survives, and the relaxation keeps the starting symmetry unless such an order lowers it. All this is at 0 K, for perfectly ordered crystals, without zero-point energy, spin–orbit coupling, a Hubbard U or long-range dispersion forces. VASP gives the energies, forces and stresses, and our own optimiser moves the atoms and the cell, with the stress corrected for the finite cutoff.", "caveats": ["Spin–orbit coupling, which is left out, may narrow this gap. In our tests on 266 insulators with bismuth, pooled over methods from PBE and r²SCAN to hybrids and G₀W₀, it took 0.45 eV off the gap in the median, and up to 1.7."]}, "values": {"volume_Å3_per_atom": 11.35, "density_g_per_cm3": 4.94, "formation_energy_eV_per_atom": -2.288, "cohesive_energy_eV_per_atom": 6.05, "band_gap_eV": 4.4, "least_direct_gap_eV": 4.93, "magnetic_order": "none"}, "structure": {"cell": {"a": 7.095, "b": 5.064, "c": 6.546, "beta": 105.17}, "sites": [["Bi", "2a", 0, 0, 0], ["B", "2b", 0, 0.7126, 0.5], ["B", "4c", 0.2484, 0.5572, 0.3052], ["O", "4c", 0.0928, 0.888, 0.683], ["O", "4c", 0.1475, 0.5464, 0.4517], ["O", "4c", 0.2085, 0.7021, 0.123]], "relaxed_in": "r²SCAN", "starting_structure": "a measured one from the Crystallography Open Database", "before_relaxation": {"space_group": "C2", "cell": {"a": 7.116, "b": 4.993, "c": 6.508, "beta": 105.62}, "sites": [["Bi", "2a", 0, 0, 0], ["B", "2b", 0, 0.709, 0.5], ["B", "4c", 0.248, 0.556, 0.306], ["O", "4c", 0.092, 0.885, 0.684], ["O", "4c", 0.146, 0.541, 0.451], ["O", "4c", 0.208, 0.706, 0.124]]}}, "measured": ["Measured at an unlisted temperature: a = 7.116 Å, b = 4.993 Å, c = 6.508 Å and β = 105.62° (Acta Crystallographica C 40, 343, 1984; COD 2018871). The relaxed volume is 1.9% larger. In the measured cell, the relaxed fractional coordinates put every atom within 0.03 Å of its measured place."], "notes_on_the_results": {"notes": ["Relaxed BiB₃O₆: space group C2, 10 atoms in the primitive cell, 11.35 Å³ per atom, 4.94 g/cm³", "Neighbours: Bi has 6 O (2 at 2.12, 2 at 2.40 and 2 at 2.62 Å, the nearest two 89° apart). B1 has 4 O (2 at 1.44 and 2 at 1.50 Å). B2 has 3 O (1 at 1.34, 1 at 1.37 and 1 at 1.40 Å). O1 has 2 B at 1.40 and 1.50 Å (126° apart) and 1 Bi at 2.40 Å. O2 has 2 B at 1.34 and 1.44 Å (133° apart). O3 has 1 B at 1.37 Å and 2 Bi at 2.12 and 2.62 Å.", "Formation energy: −2.288 eV per atom, from rhombohedral Bi (space group R-3m), α-rhombohedral B (space group R-3m) and O₂ molecules.", "Magnetism: no moments survive from a start with parallel spins.", "Band gap (r²SCAN): 4.40 eV, indirect, from the zone-boundary point k = (1, 0, −0.5) to the zone-boundary point k = (0, 0, 0.5). The least direct gap is 4.93 eV, at the zone-boundary point k = (0, 0, 0.5). Spin–orbit coupling, which is left out, may narrow this gap. In our tests on 266 insulators with bismuth, pooled over methods from PBE and r²SCAN to hybrids and G₀W₀, it took 0.45 eV off the gap in the median, and up to 1.7. Here k is in the reciprocal axes of the conventional cell."]}, "run_times": {"this_calculation": ["VASP, r²SCAN single point, 2 runs (10 atoms): 73 s (48 k-points, spin-polarised, light settings) and 81 s (180 k-points) on 4 vCPUs (AMD EPYC).", "The learned potential PET-OMat, finite-difference Hessian to precondition DFT's relaxation (10 atoms): 12 s on 4 vCPUs (AMD EPYC).", "VASP, r²SCAN relaxation (10 atoms, 48 k-points, 3 steps): 1.9 min on 4 vCPUs (AMD EPYC).", "VASP, r²SCAN single point with band energies (10 atoms, 96 k-points, bands at 223 k-points): 5.9 min on 4 vCPUs (AMD EPYC).", "Together these used 42 vCPU-minutes."]}}